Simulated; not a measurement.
{"formula": "Sc2PtGa3", "space_group": "P3m1", "property": "relaxed structure and formation energy", "method": {"name": "r²SCAN", "program": "dft", "known_error": "On alloys and other crystals with few anions or none in our tests, it missed measured formation enthalpies by 0.05 eV per atom and volumes by 1.5% on average. Its competing phases and elements may have used any of our builds. Put on one zero, their energies agreed within 0.13 meV per atom in nine of ten, but about one magnetic run in fifty ended in another state."}, "notes": ["A learned potential took the relaxation's first steps, and DFT finished it. No distortion of lower symmetry was looked for, except any that an order of spins or orbitals brings, so the crystal may be unstable against one.", "The values with spin–orbit coupling rest on a further run, with no atom moved. All the others leave it out.", "The hull is built from a list of measured and predicted phases of these elements, in the same method. Most of those were relaxed by a learned potential and then loosely by DFT, which in a few left the potential's cell as it was.", "In our tests the cohesive energies of 22 transition metals missed by 0.4 eV per atom on average, and a compound carries its elements' errors in proportion.", "The states at the Fermi level are averaged over about 0.1 eV.", "A label such as Sc1 counts that element's sites, in the structure's order.", "The formation energy is relative to hcp Sc (ferromagnetic in r²SCAN, unlike the real metal; the moments lower that metal by about 40 meV per Sc atom), fcc Pt and α-Ga."], "structure": {"cell": {"a": 4.28, "c": 6.786}, "sites": [["Sc", "1a", 0, 0, 0], ["Sc", "1a", 0, 0, 0.4675], ["Pt", "1b", "1/3", "2/3", 0.185], ["Ga", "1b", "1/3", "2/3", 0.7862], ["Ga", "1c", "2/3", "1/3", 0.2584], ["Ga", "1c", "2/3", "1/3", 0.6779]], "relaxed_in": "r²SCAN", "before_relaxation": {"source": "a calculated one, made by putting other elements into a structure from the Materials Project or the Crystallography Open Database and relaxing it with the learned potential PET-OMat", "space_group": "P3m1", "cell": {"a": 4.358, "c": 6.669}, "sites": [["Sc", "1a", 0, 0, 0], ["Sc", "1a", 0, 0, 0.4665], ["Pt", "1b", "1/3", "2/3", 0.196], ["Ga", "1b", "1/3", "2/3", 0.7874], ["Ga", "1c", "2/3", "1/3", 0.2529], ["Ga", "1c", "2/3", "1/3", 0.6796]]}}, "values": {"formation_energy_eV_per_atom": -0.878, "energy_above_hull_meV_per_atom": 61, "cohesive_energy_eV_per_atom": 4.59, "band_gap_eV": 0.0, "states_at_fermi_level_per_eV_per_atom": 0.54, "unenhanced_sommerfeld_coefficient_mJ_per_K2_per_mol_of_atoms": 1.27, "density_g_per_cm3": 7.62, "volume_Å3_per_atom": 17.94, "magnetic_order": "none", "formation_energy_with_spin_orbit_eV_per_atom": -0.876, "band_gap_with_spin_orbit_eV": 0.0, "states_at_fermi_level_with_spin_orbit_per_eV_per_atom": 0.53, "dimensions_of_bonding": 3, "is_polar": true, "nearest_neighbours_Å": {"Pt–Ga": 2.52, "Ga–Ga": 2.58, "Sc–Pt": 2.77, "Sc–Ga": 2.85}, "neighbours": {"Sc1": "3 Pt at 2.77 Å, 9 Ga (3 at 2.87, 3 at 3.03 and 3 at 3.30 Å) and 2 Sc at 3.17 and 3.61 Å", "Sc2": "9 Ga (6 at 2.85 and 3 at 3.28 Å), 3 Pt at 3.13 Å and 2 Sc at 3.17 and 3.61 Å", "Pt": "4 Ga (3 at 2.52 and 1 at 2.71 Å) and 6 Sc (3 at 2.77 and 3 at 3.13 Å)", "Ga1": "3 Ga at 2.58 Å, 1 Pt at 2.71 Å and 6 Sc (3 at 2.87 and 3 at 3.28 Å)", "Ga2": "3 Pt at 2.52 Å, 1 Ga at 2.85 Å and 6 Sc (3 at 2.85 and 3 at 3.03 Å)", "Ga3": "4 Ga (3 at 2.58 and 1 at 2.85 Å) and 6 Sc (3 at 2.85 and 3 at 3.30 Å)"}, "lowest_mixture_of_other_formulas": [{"formula": "Sc3PtGa5", "space_group": "P-62m", "share_of_atoms": 0.75, "formation_energy_eV_per_atom": -0.868, "structure_is_by_analogy": true}, {"formula": "ScPtGa", "space_group": "Pnma", "share_of_atoms": 0.25, "formation_energy_eV_per_atom": -1.152, "structure_is_from": "the Materials Project"}], "energy_above_that_mixture_meV_per_atom": 61}, "notes_on_the_results": {"notes": ["Another structure of this formula, one from Alexandria in space group Fmmm, is level with the crystal, and its volume is about 3% smaller.", "No lower state came from starting with parallel or opposed spins."]}, "run_times": {"relaxation_and_ground_state": ["r²SCAN single point, 10 runs: from 7 s (6 atoms, 8×8×8 k-mesh, light settings) to 35 s (6 atoms, 384 k-points, spin-polarised, light settings) on 4 vCPUs, summing to 3.2 min.", "r²SCAN single point, 2 runs (12 atoms, spin-polarised, light settings): 19 s (192 k-points) and 36 s (256 k-points) on 16 vCPUs (Intel Xeon).", "r²SCAN relaxation (6 atoms, 450 k-points, 5 steps): 18 s on 4 vCPUs (AMD EPYC).", "r²SCAN single point with band energies (6 atoms, 450 k-points, bands at 254 k-points): 49 s on 4 vCPUs (Intel Xeon).", "r²SCAN single point with density of states (6 atoms, 240 k-points, 1,920-point k-mesh for the density of states): 21 s on 4 vCPUs (Intel Xeon).", "r²SCAN+SOC single point with density of states (6 atoms, 240 k-points, 1,920-point k-mesh for the density of states): 29 s on 16 vCPUs (Intel Xeon).", "Together these used 41 vCPU-minutes."]}}